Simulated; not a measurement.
{"formula": "CsCrSnS4", "space_group": "Pm", "property": "Bader charges", "method": {"name": "r²SCAN+rVV10, with Bader's analysis of the density", "program": "our DFT code", "known_error": "In our tests on over 100 crystals, our DFT code's and VASP's mean charges of an element differed by 0.01 e in the median, and by about 0.3 e at most, in perchlorates, where our DFT code's match a calculation with all the electrons."}, "notes": ["A Bader charge is not an oxidation state: in a salt it's usually smaller, and in an alloy it also counts how the atoms share the space.", "Our own script averages the atoms' charges, and gives any maximum of the density on a bond between two like atoms of a non-metal or metalloid to those atoms.", "The values leave out spin–orbit coupling.", "The remaining notes are on the crystal's structure and ground state.", "Without a U, the gap in r²SCAN+rVV10 of a compound with moments on an open d shell can be several times too narrow.", "r²SCAN+rVV10 can choose the wrong magnetic order, or give one to a crystal that really has none."], "structure": {"cell": {"a": 6.187, "b": 3.676, "c": 8.484, "beta": 104.72}, "sites": [["Cs", "1a", 0, 0, 0], ["Cr", "1a", 0.1292, 0, 0.5045], ["Sn", "1b", 0.6297, 0.5, 0.5033], ["S", "1a", 0.5097, 0, 0.6763], ["S", "1a", 0.7479, 0, 0.331], ["S", "1b", 0.0345, 0.5, 0.6648], ["S", "1b", 0.226, 0.5, 0.344]], "relaxed_in": "r²SCAN+rVV10", "starting_structure": "a calculated one, made by putting other elements into a structure from the Materials Project or the Crystallography Open Database and relaxing it with the learned potential PET-OMat"}, "values": {"mean_charges_e": {"Cs": 0.83, "Cr": 1.43, "Sn": 1.7, "S": -0.99}, "mean_basin_volumes_Å3": {"Cs": 36.6, "Cr": 9.9, "Sn": 14.3, "S": 28.3}}, "ground_state": {"method": "r²SCAN+rVV10", "program": "our DFT code", "energy_above_hull_meV_per_atom": 0, "magnetic_order": "antiferromagnetic"}, "notes_on_the_results": {"notes": ["The basins leave out 7% of the cell, where the density is under 0.001 electrons per bohr³."]}, "run_times": {"this_property": ["Our DFT code, r²SCAN+rVV10 single point with Bader charges (14 atoms, 108 k-points, spin-polarised): 31 s on 16 vCPUs (AMD EPYC)."]}}